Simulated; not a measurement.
{"formula": "C9H12N4O", "space_group": "P2_1", "property": "effective masses", "method": {"name": "r²SCAN+rVV10 without spin–orbit coupling or phonons, as the bare bands' conductivity masses, averaged over each edge's carriers at 300 K", "program": "The DFT code and BoltzTraP2 26.3.1"}, "notes": ["A carrier's mass is the harmonic mean over directions.", "The distance to the next band is the least at one k-point, among the states within 0.1 eV of the edge.", "Values are capped at 50 mₑ. A heavier mass is only rough, and the interpolation's noise can make it far too light.", "Coordinates of k are in the reciprocal axes of the conventional cell.", "The remaining notes are on the crystal's structure and ground state.", "In a crystal of molecules, the gap in r²SCAN+rVV10 was typically 35 to 45% narrower than by G₀W₀ in our tests."], "values": {"electron_mass_mₑ": 5.3, "electron_masses_by_direction_mₑ": {"along b": 2.4, "at 12° from [10−1]": 8.6, "at 3° from [101]": 30}, "electron_density_of_states_mass_mₑ": 11, "effective_density_of_conduction_states_at_300_K_per_cm3": 8.9e+20, "conduction_bottom_at": "near k = (0.52, 0.47, −0.11)", "distance_to_the_next_conduction_band_eV": 0.0, "hole_mass_mₑ": 4.2, "hole_masses_by_direction_mₑ": {"along b": 1.4, "along c": "over 50", "normal to the bc plane": "over 50"}, "hole_density_of_states_mass_mₑ": 12, "effective_density_of_valence_states_at_300_K_per_cm3": 1e+21, "valence_top_at": "near k = (0.52, 0.47, −0.11)", "distance_to_the_next_valence_band_eV": 0.0}, "structure": {"cell": {"a": 9.231, "b": 4.753, "c": 10.771, "beta": 105.42}, "sites": [["C", "2a", 0.005, 0, 0.3237], ["C", "2a", 0.1286, 0.8539, 0.7454], ["C", "2a", 0.1543, 0.9983, 0.1577], ["C", "2a", 0.2701, 0.3653, 0.0471], ["C", "2a", 0.2744, 0.2108, 0.158], ["C", "2a", 0.3755, 0.573, 0.0457], ["C", "2a", 0.3898, 0.2623, 0.2704], ["C", "2a", 0.4876, 0.627, 0.158], ["C", "2a", 0.4955, 0.473, 0.2688], ["H", "2a", 0.0596, 0.8186, 0.3763], ["H", "2a", 0.0942, 0.9441, 0.059], ["H", "2a", 0.1807, 0.3204, 0.961], ["H", "2a", 0.2125, 1.0164, 0.7561], ["H", "2a", 0.1983, 0.8034, 0.2075], ["H", "2a", 0.2166, 0.5956, 0.5386], ["H", "2a", 0.2946, 0.4055, 0.4526], ["H", "2a", 0.3451, 0.9337, 0.3807], ["H", "2a", 0.3699, 0.6949, 0.9596], ["H", "2a", 0.4169, 0.0147, 0.6435], ["H", "2a", 0.4315, 0.2931, 0.841], ["H", "2a", 0.5042, 0.1135, 0.4431], ["O", "2a", 0.2728, 0.5996, 0.4725], ["N", "2a", 0.0401, 0.835, 0.8233], ["N", "2a", 0.0444, 0.1059, 0.2223], ["N", "2a", 0.1056, 0.6524, 0.6529], ["N", "2a", 0.3968, 0.1236, 0.3858]], "relaxed_in": "r²SCAN+rVV10", "starting_structure": "a measured one from the Crystallography Open Database"}, "ground_state": {"method": "r²SCAN+rVV10", "program": "dft", "energy_above_hull_meV_per_atom": 177, "magnetic_order": "none"}, "notes_on_the_results": {"notes": ["Holes, whose edge lies at a point near k = (0.52, 0.47, −0.11): 1.43 mₑ along b, 97 along c and 2400 normal to the bc plane, with a harmonic mean of 4.23. Their density-of-states mass, with all bands and valleys, is 12.0 mₑ. Two bands meet at the edge, to within 5 meV.", "The remaining notes are on the crystal's structure and ground state.", "Its volume ends 5% smaller than in the measured structure from which it began. The calculation leaves out thermal and zero-point expansion."], "on_the_method": {"known_error": "We have no test on crystals of molecules or on bands as narrow as its electrons' and holes', whose masses depend strongly on the functional, and whose real carriers often hop as small polarons."}}, "run_times": {"this_property": ["r²SCAN+rVV10 single point with band energies, 6 runs (52 atoms, 24 k-points): from 10 s (bands at 1 k-point) to 1.9 min (bands at 320 k-points) on 16 vCPUs, summing to 5.3 min.", "BoltzTraP2, band interpolation and Boltzmann transport (52 atoms, 7 bands, 526 irreducible k-points): 4 s on 4 vCPUs (AMD EPYC).", "Together these used 85 vCPU-minutes."]}}